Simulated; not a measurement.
{"formula": "CeMg3", "space_group": "Fm-3m", "property": "relaxed structure and formation energy", "method": {"name": "r²SCAN", "program": "dft", "known_error": "On alloys and other crystals with few anions or none in our tests, it missed measured formation enthalpies by 0.05 eV per atom and volumes by 1.5% on average."}, "notes": ["A learned potential took the relaxation's first steps, and DFT finished it. No distortion of lower symmetry was looked for, except any that an order of spins or orbitals brings, so the crystal may be unstable against one.", "The hull is built from a list of measured and predicted phases of these elements, in the same method. Most of those were relaxed by a learned potential and then loosely by DFT, which in a few left the potential's cell as it was.", "The states at the Fermi level are averaged over about 0.1 eV.", "A label such as Mg1 counts that element's sites, in the structure's order.", "The formation energy is relative to fcc Ce and hcp Mg.", "r²SCAN leaves the 4f electron of trivalent Ce at the Fermi level, which can make an insulator a metal. A partly filled 4f shell has several states in r²SCAN, and a calculation can end in one that is up to 0.1 eV per atom above the lowest.", "r²SCAN can give a metal moments that are too large, or that the real one lacks, and can choose the wrong order.", "The moment on Ce is the spin alone, without the orbital moment, which opposes the spin and is usually larger."], "caution": "Some of these results are doubtful; see the notes after them.", "values": {"formation_energy_eV_per_atom": -0.096, "energy_above_hull_meV_per_atom": 0, "cohesive_energy_eV_per_atom": 2.37, "band_gap_eV": 0.0, "states_at_fermi_level_per_eV_per_atom": 0.57, "unenhanced_sommerfeld_coefficient_mJ_per_K2_per_mol_of_atoms": 1.33, "density_g_per_cm3": 3.45, "volume_Å3_per_atom": 25.61, "magnetic_order": "antiferromagnetic", "kind_of_order_is_decided_in_this_method": false, "net_moment_μB_per_formula_unit": 0.0, "dimensions_of_bonding": 3, "is_polar": false, "nearest_neighbours_Å": {"Ce–Mg": 3.22, "Mg–Mg": 3.22}, "neighbours": {"Ce": "14 Mg (8 at 3.22 and 6 at 3.71 Å)", "Mg1": "8 Mg at 3.22 Å and 6 Ce at 3.71 Å", "Mg2": "10 Mg (4 at 3.22 and 6 at 3.71 Å) and 4 Ce at 3.22 Å"}, "lowest_mixture_of_other_formulas": [{"formula": "Ce6Mg23", "space_group": "Fm-3m", "share_of_atoms": 0.659, "formation_energy_eV_per_atom": -0.056, "structure_is_by_analogy": true}, {"formula": "CeMg2", "space_group": "Fd-3m", "share_of_atoms": 0.341, "formation_energy_eV_per_atom": -0.066, "structure_is_from": "the Materials Project"}], "energy_above_that_mixture_meV_per_atom": -37}, "measured": ["Measured at an unlisted temperature: a = 7.444 Å (Galera et al., Journal of Magnetism and Magnetic Materials 23, 317, 1981; COD 1524389). The relaxed volume is 0.6% smaller.", "The measured magnetic order is antiferromagnetic, in a type-I pattern on the face-centred cubic lattice, at 2 K, by neutron diffraction (Galera et al., Journal of Physics F: Metal Physics, 1982).", "The measured ordered moment of its Ce atoms is 0.59 μB, with a Néel temperature of 4 K, at 2 K, by neutron diffraction (Galera et al., Journal of Physics F: Metal Physics, 1982). In Ce the orbital moment opposes the spin and is often the larger, so the measured moment can't be compared with a calculated spin, and any nearness of the two is chance.", "The measured Néel temperature is 2.6 K, from susceptibility and heat capacity, on a single crystal (Das et al., arXiv:1011.5414, 2010).", "The measured Weiss temperature is −12 K, from the magnetic susceptibility, on a single crystal (Das et al., arXiv:1011.5414, 2010).", "The measured effective moment of the f ion is 2.61 μB, fitted above 200 K, from a Curie–Weiss fit, on a single crystal (Das et al., arXiv:1011.5414, 2010).", "The measured melting point is about 1070 K (quoted by Das et al., arXiv:1011.5414, 2010).", "The measured Sommerfeld coefficient is 370 mJ/K² per mole of formula units, in the antiferromagnetic state, at a low temperature, from the heat capacity, on a single crystal (Das et al., Physical Review B, 2011).", "A real order can be non-collinear, or repeat over a longer distance than any of the few arrangements that are calculated.", "An ordered moment that is measured by neutrons includes the orbital part, and in an antiferromagnet is lowered by zero-point fluctuations of the spins, while a calculated one is the spin within a sphere.", "Measured: Sommerfeld coefficient 92.5 mJ/(K²·mol of atoms) (single crystal, heavy fermion, from C/T fit, heat capacity).", "Measured: Sommerfeld coefficient 92.5 mJ/(K² mol of atoms) (in the antiferromagnetic state, at a low temperature, from the heat capacity, on a single crystal).", "Measured: band gap 0 eV (a metal, no gap).", "Measured: formation enthalpy -17 kcal/mol, or -0.184 eV/atom (298 K).", "Measured: formation enthalpy -71.8 kJ/mol.", "Measured: volume 25.78 Å³/atom (diffraction)."], "structure": {"cell": {"a": 7.428}, "sites": [["Ce", "4a", 0, 0, 0], ["Mg", "4b", 0.5, 0.5, 0.5], ["Mg", "8c", 0.25, 0.25, 0.25]], "relaxed_in": "r²SCAN", "before_relaxation": {"source": "a measured one from the Crystallography Open Database", "space_group": "Fm-3m", "cell": {"a": 7.444}, "sites": [["Ce", "4a", 0, 0, 0], ["Mg", "4b", 0.5, 0.5, 0.5], ["Mg", "8c", 0.25, 0.25, 0.25]]}}, "notes_on_the_results": {"notes": ["Learned potentials relaxed some other structures of this formula and put them higher, and DFT didn't calculate them, so one may still be lower. The nearest are in space groups P-6m2 and P6_3/mmc, and are estimated to lie about 50 and 60 meV per atom higher.", "The relaxed crystal is itself among the listed phases, one from the Materials Project, and the Materials Project or the COD lists a sample in its space group.", "The magnetic order is undecided, since the states that were compared may fill their orbitals differently."]}, "run_times": {"relaxation_and_ground_state": ["r²SCAN single point, 9 runs: from 3 s (4 atoms, 432 k-points, light settings) to 75 s (8 atoms, 490 k-points, spin-polarised) on 4 vCPUs (AMD EPYC), summing to 4.0 min.", "r²SCAN single point (16 atoms, 128 k-points, spin-polarised, light settings): 27 s on 16 vCPUs (AMD EPYC).", "r²SCAN relaxation (4 atoms, 7×7×7 k-mesh, spin-polarised, 3 steps): 16 s on 4 vCPUs (AMD EPYC).", "r²SCAN relaxation, 2 runs (spin-polarised, 3 steps): 23 s (4 atoms, 13×13×13 k-mesh) and 23 s (8 atoms, 245 k-points) on 16 vCPUs (AMD EPYC).", "r²SCAN single point with band energies (8 atoms, 490 k-points, bands at 123 k-points, spin-polarised): 26 s on 16 vCPUs (AMD EPYC).", "Together these used 44 vCPU-minutes."]}}